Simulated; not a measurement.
{"formula": "Ba3Rh(CN)3", "space_group": "P6_3/m", "property": "Seebeck coefficient against doping and temperature", "of": {"carriers": "electrons"}, "method": {"name": "Boltzmann equation at a constant relaxation time, on r²SCAN's bands with spin–orbit coupling", "program": "The DFT code and BoltzTraP2 26.3.1", "known_error": "In our tests on 18 doped crystals with gaps under 1 eV in r²SCAN, it missed 76 measured coefficients by 24 μV/K in the median, and nine in ten by under 100. Our checks add no k-points between the lines that a note describes, so a value can occasionally be off by several times what they show, above all where many bands cross near an edge, as in a supercell."}, "notes": ["The undoped values hang on the gap, and the coefficient above all on the assumption that electrons and holes have the same relaxation time. At 300 K they hold only for a perfect crystal, since a real one's defects can outnumber so few carriers.", "Each mass is that of one parabolic band with as many electrons and the same conductivity or Seebeck coefficient. Those are of the electrons alone, and count the undoped crystal's own among them.", "The values without an axis are for grains of all orientations side by side.", "While one sign of carrier conducts, the coefficient depends on how the relaxation time changes with energy, and not on its length. The second set of values has scattering in proportion to the density of states, which in doped crystals missed measurements by more, nearly always falling short, and sometimes had the wrong sign.", "The highest power factor is sought among the dopings of 10¹⁷ to 10²¹ per cm³ that give the coefficient the carriers' own sign, and leave the Fermi level within 0.5 eV of the gap.", "Doping only moves the Fermi level in the static crystal's bands, which is crude at 10²¹ per cm³. Phonon drag and polarons are left out, and whether the crystal can be so doped or so heated isn't calculated."], "caution": "Some of these results are doubtful; see the notes after them.", "structure": {"cell": {"a": 9.269, "c": 5.818}, "sites": [["Ba", "6h", 0.3755, 0.0688, 0.25], ["Rh", "2c", "1/3", "2/3", 0.25], ["C", "6h", 0.1458, 0.698, 0.25], ["N", "6h", 0.0286, 0.7244, 0.25]], "relaxed_in": "r²SCAN", "starting_structure": "a calculated one from the Materials Project"}, "values": {"net_doping_per_cm3": [1e+18, 1e+19, 1e+20, 1e+21], "seebeck_coefficient_microvolt_per_K": {"300 K": [-462, -268, -101, -22], "600 K": [-362, -351, -170, -42], "900 K": [-148, -255, -213, -67]}, "seebeck_coefficient_with_scattering_by_density_of_states_microvolt_per_K": {"300 K": [-416, -224, -69, -2], "600 K": [-452, -306, -126, -2], "900 K": [-316, -304, -165, -10]}, "seebeck_coefficient_by_axis_microvolt_per_K": {"a": {"300 K": [-462, -267, -101, -20], "600 K": [-455, -352, -169, -36], "900 K": [-304, -327, -211, -51]}, "c": {"300 K": [-464, -270, -103, -27], "600 K": [-66, -345, -175, -68], "900 K": [169, -36, -222, -116]}}, "conductivity_over_relaxation_time_1e18_per_ohm_m_s": {"300 K": [0.038, 0.38, 3.6, 28], "600 K": [0.06, 0.36, 3.5, 27], "900 K": [0.42, 0.57, 3.3, 25]}, "conductivity_over_relaxation_time_by_axis_1e18_per_ohm_m_s": {"a": {"300 K": [0.047, 0.47, 4.5, 34], "600 K": [0.069, 0.45, 4.3, 31], "900 K": [0.42, 0.64, 4.0, 28]}, "c": {"300 K": [0.02, 0.19, 1.9, 17], "600 K": [0.043, 0.19, 1.9, 17], "900 K": [0.41, 0.42, 1.9, 17]}}, "undoped_seebeck_coefficient_microvolt_per_K": {"300 K": -333, "600 K": -176, "900 K": -130}, "undoped_seebeck_coefficient_with_scattering_by_density_of_states_microvolt_per_K": {"300 K": -910, "600 K": -465, "900 K": -316}, "undoped_seebeck_coefficient_by_axis_microvolt_per_K": {"a": {"300 K": -657, "600 K": -387, "900 K": -297}, "c": {"300 K": 379, "600 K": 254, "900 K": 192}}, "undoped_conductivity_over_relaxation_time_1e18_per_ohm_m_s": {"300 K": 7.8e-05, "600 K": 0.043, "900 K": 0.41}, "undoped_conductivity_over_relaxation_time_by_axis_1e18_per_ohm_m_s": {"a": {"300 K": 8.1e-05, "600 K": 0.043, "900 K": 0.4}, "c": {"300 K": 7.4e-05, "600 K": 0.042, "900 K": 0.42}}, "undoped_carriers_of_each_sign_per_cm3": {"300 K": 1400000000000000.0, "600 K": 8.3e+17, "900 K": 8.5e+18}, "fermi_level_above_the_conduction_band_bottom_eV": {"300 K": [-0.07, -0.01, 0.09, 0.41], "600 K": [-0.18, -0.08, 0.07, 0.39], "900 K": [-0.18, -0.14, 0.03, 0.37]}, "conductivity_mass_in_electron_masses": {"300 K": [0.75, 0.75, 0.78, 1.0], "600 K": [0.78, 0.79, 0.81, 1.1], "900 K": [0.83, 0.84, 0.86, 1.1]}, "seebeck_mass_in_electron_masses": {"300 K": [0.78, 0.78, 0.79, 0.72], "600 K": [0.79, 0.79, 0.79, 0.71], "900 K": [0.79, 0.79, 0.79, 0.76]}, "highest_power_factor_over_relaxation_time_1e10_W_per_m_K2_s": {"300 K": 3.9, "600 K": 10, "900 K": 17}, "doping_at_that_power_factor_per_cm3": {"300 K": 6e+19, "600 K": 2e+20, "900 K": 2e+20}, "seebeck_coefficient_at_that_power_factor_microvolt_per_K": {"300 K": -134, "600 K": -140, "900 K": -150}, "gap_of_these_bands_eV": 0.56}, "ground_state": {"method": "r²SCAN", "program": "dft", "energy_above_hull_meV_per_atom": 0, "magnetic_order": "none"}, "notes_on_the_results": {"notes": ["The undoped crystal's own electrons and holes change the coefficient by 10 μV/K or more up to 10¹⁸ per cm³ at 600 K and up to 10¹⁹ at 900 K, and the second set's often at heavier doping and lower temperature too. Those values hang on the gap, and on giving electrons and holes the same relaxation time. r²SCAN usually makes a gap too narrow. HSE06 gives these bands a gap of 0.97 eV.", "The bands have a gap of 0.56 eV, against a gap of 0.55 eV without spin–orbit coupling.", "Within 0.3 eV of their bottom, the conduction bands have minima at Γ (one valley).", "The sums count the calculated bands' states within 1.2 eV of the band edges, with BoltzTraP2's limit on the Fermi function's argument (fd._FD_XMAX) set to 60. For the second set, our script finds the mean squared velocity at each energy in bins of 0.005 meV, on up to eight randomly shifted k-meshes.", "BoltzTraP2 interpolated the bands from 180 k-points that symmetry leaves distinct, and misses further points near the edges by about 2 meV. The crystal's lattice planes lie up to 8.0 Å apart, so each k-point near a band edge was put on a line of 16 across the zone, at right angles to those planes. As a check, the sums were repeated with lines of half as many, with other random shifts. That changes the given tables of Seebeck coefficients and conductivities by 3% or less, with a coefficient's size taken as at least 86 μV/K and at most 500.", "The remaining notes are on the crystal's structure and ground state.", "At its size, the gap in r²SCAN is typically 20 to 40% too narrow, by our tests, and can be under half the real one."]}, "run_times": {"this_property": ["r²SCAN+SOC single point with band energies, 3 runs (20 atoms, 80 k-points): from 33 s (bands at 16 k-points) to 78 s (bands at 132 k-points) on 16 vCPUs, summing to 3.0 min.", "BoltzTraP2, band interpolation and Boltzmann transport, 2 runs (20 atoms, 8 bands): 7 s (180 irreducible k-points) and 9 s (76 irreducible k-points) on 4 vCPUs (AMD EPYC).", "BoltzTraP2, band interpolation and search for valleys (20 atoms, 8 bands, 54 irreducible k-points): 2 s on 4 vCPUs (AMD EPYC).", "Together these used 50 vCPU-minutes."]}}